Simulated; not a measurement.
{"material": "amorphous SiO₂/largely crystalline HfO₂ with an oxide layer of 75% Sr and 25% Eu", "family": "dipole layers between amorphous silica and largely crystalline hafnia", "design": {"dopant": "Eu", "codopant": "Sr", "share": 75}, "added_cations_1e14_per_cm2": {"Eu": 1.81, "Sr": 5.44}, "method": "Learned potentials made this structure. NEP89 quenched the two films, and PET-MAD relaxed them, and then, with every mass set to 25 u, melted the middle of the stack at 5000 K, held it at 3200 K for 4.5 ps, cooled it to 1400 K in 9 ps and then to 100 K, and relaxed it. r²SCAN in VASP at 420 eV (PAW, Γ point, dipole correction) then relaxed it for up to 12 steps, towards 0.12 eV/Å. Atoms tagged 0 stayed where the potentials put them, and those tagged 2 moved as one body. A threshold shift is the vacuum step of a blank, which is the same stack with a layer of HfO₂, less this stack's. The learned potential is poor for open 4f shells, so it melted Y in place of Eu, and only the DFT relaxation tells the two apart. There Eu is trivalent, with its 4f electrons held in the core, so their levels are left out of the gap. Our DFT code has no PAW file of Eu, Gd or Yb with 4f in the core, so VASP calculated these cells. The undoped ones are our DFT code's.", "check_against_measurements": "This method missed its check: for six elements, differences between mean shifts were 0.32 V off, where 0.25 was allowed and predicting no change gives 0.44. That supports a large change's direction, and not its size. The other quantities are unchecked. No measured shift was compared for Eu. Measured with Sr alone, in other stacks: the most negative of five caps of unknown dose (Kirsch et al., Applied Physics Letters, 2008), whose shifts were 0.25 to 0.6 V in size (Sivasubramani et al., VLSI Symposium 2007).", "limits": "There is no silicon channel, gate metal or fixed charge, and the layer was put at the interface by hand. The potentials have no explicit long-range electrostatics. PET-MAD's energies favour large dipoles more than r²SCAN's do, so it probably exaggerates differences between layers. The slab's free faces can set its gap. The melt's height is fixed by an assumed volume for each oxide, which the added thickness mostly repeats.", "note": "This is one small glass. Its step scatters from glass to glass by 0.6 to 1.2 V, depending on the layer, so only the mean of many is a prediction. A state's shares are of its weight inside VASP's PAW spheres, and another division would give other shares.", "zero_of_the_shifts": "The blank only adds HfO₂ to HfO₂, which should shift nothing, yet its vacuum step lies 0.26 ± 0.05 V from that of the stack with no layer, for an unknown cause. So the zero of these shifts is unsure by about that much, and those from the blank were mostly more negative than the measured ones.", "threshold_shift_of_all_cells_V": {"mean": -1.008, "standard_error": 0.083, "cells": 128, "mean_from_the_stack_with_no_layer": -0.743}, "r2SCAN": {"vacuum_step_hafnia_less_silica_eV": -0.954, "slab_gap_eV": 4.02, "highest_filled_state_shares": {"O": 0.97, "Si": 0.01, "Hf": 0.01, "Sr": 0.01, "Eu": 0.0}, "lowest_empty_state_shares": {"O": 0.14, "Si": 0.0, "Hf": 0.86, "Sr": 0.0, "Eu": 0.0}, "threshold_shift_V": -0.605, "largest_force_left_eV_per_angstrom": 0.119, "dopants": {"Eu": {"effective_coordination_number": 5.44, "oxygen_bond_angstrom": 2.272, "share_of_its_oxygens_on_Si": 0.67, "share_of_its_oxygens_on_Hf": 0.42}, "Sr": {"effective_coordination_number": 5.48, "oxygen_bond_angstrom": 2.574, "share_of_its_oxygens_on_Si": 0.68, "share_of_its_oxygens_on_Hf": 0.43}}, "Si_O_Si_bridges": 40, "oxygens_on_one_Si": 16, "O_O_bonds": 0}, "structure_from_the_learned_potentials": {"cell_angstrom": [10.5, 10.5, 28.0], "elements": "O O Si O O O O Si Si O O Si O O O Si O O Si Si Si O O Si O O O Si O O Si Si O O O O O Si Si O O O Si Si O O Si O O Si O O O O O O O O O Si O Si Si O O O O Si Si O O Si O Hf O Hf O Hf Hf O O Hf Hf O O O O Hf O O O O O O O Hf O Hf O Hf O Hf O O Hf O O Hf O O O Hf O Hf O O O O O Hf O O O Hf O O O O Hf Hf O Hf Hf Hf O O O Hf O O O O O Hf O O O Sr O O O Eu Sr O Sr O Sr Sr Sr Eu O", "tags": "01110100010100111001001000001100110001001010111011101010000110101111011111221112112122221122211211111212211122222222111112111212122112122221122211111111111111111", "positions_angstrom": [[2.293, 9.936, 7.144], [9.669, 7.639, 11.728], [5.382, 6.273, 12.285], [2.739, 5.527, 10.757], [10.026, 10.475, 7.349], [9.63, 4.909, 10.982], [7.614, 9.796, 6.04], [3.198, 8.731, 6.55], [0.568, 2.601, 8.617], [3.36, 9.726, 13.002], [9.346, 1.275, 5.252], [4.026, 1.7, 11.238], [1.461, 1.271, 8.625], [9.196, 4.045, 5.384], [5.068, 1.66, 12.447], [6.935, 5.754, 9.562], [6.802, 5.06, 15.395], [6.15, 9.936, 8.196], [1.002, 10.329, 8.043], [8.856, 3.225, 13.245], [3.392, 6.002, 7.426], [3.493, 7.612, 7.702], [7.849, 4.54, 13.144], [0.441, 7.893, 5.749], [5.853, 1.203, 6.234], [0.282, 7.858, 7.391], [1.754, 5.787, 7.492], [6.083, 5.442, 6.691], [8.179, 6.767, 9.792], [4.489, 0.52, 10.164], [0.398, 6.431, 8.201], [9.341, 2.633, 6.173], [7.992, 2.168, 14.151], [3.827, 3.117, 10.475], [2.081, 8.043, 5.477], [0.166, 2.857, 7.075], [4.703, 9.292, 6.068], [2.985, 4.312, 9.755], [6.062, 10.117, 6.579], [10.09, 9.16, 5.168], [8.625, 2.612, 11.701], [6.029, 2.026, 8.695], [3.332, 8.132, 13.384], [9.2, 10.286, 5.944], [0.831, 9.497, 9.41], [1.517, 3.738, 9.265], [1.185, 1.291, 15.836], [9.614, 5.577, 7.605], [10.356, 3.615, 13.551], [2.116, 0.318, 13.013], [9.7, 2.582, 9.495], [6.267, 6.156, 8.134], [6.557, 6.764, 13.375], [4.55, 5.86, 6.224], [2.525, 1.441, 11.908], [10.116, 6.56, 5.237], [7.469, 5.895, 5.918], [5.995, 3.833, 6.695], [8.076, 2.392, 7.152], [5.992, 0.533, 9.426], [4.624, 5.141, 13.107], [9.087, 5.544, 6.029], [8.83, 3.595, 10.436], [3.85, 4.76, 8.395], [1.338, 0.125, 17.011], [1.93, 7.395, 13.127], [5.892, 5.991, 10.784], [9.516, 6.504, 10.671], [6.465, 2.39, 7.177], [7.526, 4.227, 9.671], [0.382, 6.662, 9.749], [7.699, 5.781, 14.181], [3.924, 7.96, 14.844], [8.502, 1.389, 18.717], [5.043, 1.053, 20.823], [8.535, 2.315, 22.401], [10.057, 9.446, 15.491], [1.491, 6.544, 18.616], [3.293, 3.94, 17.282], [6.781, 3.466, 22.83], [6.816, 5.434, 19.086], [6.722, 9.459, 17.17], [10.281, 4.901, 21.299], [3.256, 5.141, 19.129], [5.042, 6.303, 20.817], [10.288, 1.024, 22.776], [1.532, 1.058, 20.818], [5.037, 7.562, 22.399], [1.465, 5.016, 17.197], [4.933, 5.268, 17.297], [10.29, 8.716, 22.828], [8.538, 9.031, 21.015], [5.04, 9.03, 21.01], [6.817, 10.428, 19.117], [3.476, 4.368, 15.297], [5.036, 2.315, 22.402], [5.085, 0.142, 17.167], [4.82, 6.588, 18.789], [8.307, 8.079, 17.591], [6.832, 4.032, 17.498], [1.751, 2.517, 16.773], [1.532, 2.316, 22.4], [5.206, 2.825, 16.985], [1.532, 3.782, 21.009], [1.534, 7.566, 22.395], [3.24, 10.494, 19.181], [10.31, 7.641, 19.096], [10.244, 3.849, 17.38], [6.792, 1.025, 22.773], [5.035, 3.777, 21.007], [3.284, 6.273, 22.761], [10.288, 10.153, 21.302], [8.531, 6.308, 20.818], [3.283, 4.896, 21.296], [8.532, 3.782, 21.011], [1.526, 6.306, 20.815], [6.759, 2.566, 19.016], [3.185, 7.649, 18.804], [5.535, 7.814, 17.335], [10.182, 9.078, 17.518], [1.182, 7.81, 17.036], [3.285, 8.713, 22.827], [10.377, 2.423, 18.764], [5.042, 1.38, 18.677], [10.284, 5.069, 19.136], [6.786, 6.273, 22.775], [8.712, 5.202, 17.196], [6.785, 8.715, 22.832], [8.669, 0.388, 14.975], [6.791, 10.148, 21.304], [8.543, 1.058, 20.82], [1.66, 1.238, 18.768], [8.699, 6.47, 18.731], [6.784, 4.9, 21.301], [10.197, 1.726, 15.572], [10.283, 3.467, 22.828], [3.285, 1.024, 22.769], [8.537, 7.563, 22.403], [3.284, 3.465, 22.827], [8.974, 6.626, 14.515], [10.318, 10.405, 19.147], [1.537, 9.033, 21.005], [10.282, 6.274, 22.771], [3.288, 10.149, 21.302], [6.858, 9.998, 15.244], [8.68, 9.958, 13.214], [3.291, 2.489, 18.787], [5.568, 2.943, 14.326], [8.534, 0.119, 17.166], [2.108, 0.942, 14.542], [0.821, 10.024, 12.597], [10.214, 8.256, 13.718], [9.505, 10.485, 10.921], [8.397, 2.787, 17.17], [1.998, 4.662, 13.103], [4.451, 7.653, 12.213], [2.289, 8.038, 10.548], [6.25, 9.936, 12.722], [3.264, 9.113, 16.924], [4.844, 6.063, 15.283], [7.089, 0.155, 10.512]]}, "structure_after_r2SCAN": {"cell_angstrom": [10.5, 10.5, 28.0], "elements": "O O Si O O O O Si Si O O Si O O O Si O O Si Si Si O O Si O O O Si O O Si Si O O O O O Si Si O O O Si Si O O Si O O Si O O O O O O O O O Si O Si Si O O O O Si Si O O Si O Hf O Hf O Hf Hf O O Hf Hf O O O O Hf O O O O O O O Hf O Hf O Hf O Hf O O Hf O O Hf O O O Hf O Hf O O O O O Hf O O O Hf O O O O Hf Hf O Hf Hf Hf O O O Hf O O O O O Hf O O O Sr O O O Eu Sr O Sr O Sr Sr Sr Eu O", "tags": "01110100010100111001001000001100110001001010111011101010000110101111011111221112112122221122211211111212211122222222111112111212122112122221122211111111111111111", "positions_angstrom": [[2.293, 9.936, 7.144], [9.748, 7.699, 11.743], [5.402, 6.351, 12.324], [2.736, 5.538, 10.759], [10.026, 10.475, 7.349], [9.61, 4.963, 11.004], [7.614, 9.796, 6.04], [3.198, 8.731, 6.55], [0.568, 2.601, 8.617], [3.381, 9.9, 13.05], [9.346, 1.275, 5.252], [4.092, 1.792, 11.294], [1.461, 1.271, 8.625], [9.196, 4.045, 5.384], [5.15, 1.797, 12.494], [6.928, 5.811, 9.586], [6.855, 5.166, 15.495], [6.15, 9.936, 8.196], [1.002, 10.329, 8.043], [8.834, 3.259, 13.258], [3.392, 6.002, 7.426], [3.493, 7.612, 7.702], [7.813, 4.569, 13.194], [0.441, 7.893, 5.749], [5.853, 1.203, 6.234], [0.282, 7.858, 7.391], [1.754, 5.787, 7.492], [6.083, 5.442, 6.691], [8.18, 6.82, 9.821], [4.539, 0.565, 10.249], [0.398, 6.431, 8.201], [9.341, 2.633, 6.173], [7.962, 2.217, 14.175], [3.886, 3.158, 10.455], [2.081, 8.043, 5.477], [0.166, 2.857, 7.075], [4.703, 9.292, 6.068], [2.993, 4.319, 9.758], [6.062, 10.117, 6.579], [10.09, 9.16, 5.168], [8.594, 2.656, 11.71], [6.029, 2.026, 8.695], [3.345, 8.315, 13.449], [9.2, 10.286, 5.944], [0.854, 9.5, 9.42], [1.537, 3.728, 9.264], [1.224, 1.611, 15.894], [9.614, 5.577, 7.605], [10.34, 3.674, 13.504], [2.173, 0.541, 13.162], [9.703, 2.639, 9.506], [6.267, 6.156, 8.134], [6.594, 6.806, 13.427], [4.55, 5.86, 6.224], [2.595, 1.621, 12.016], [10.116, 6.56, 5.237], [7.469, 5.895, 5.918], [5.995, 3.833, 6.695], [8.076, 2.392, 7.152], [6.014, 0.543, 9.44], [4.629, 5.214, 13.134], [9.087, 5.544, 6.029], [8.819, 3.643, 10.451], [3.85, 4.76, 8.395], [1.351, 0.496, 17.129], [1.974, 7.538, 13.139], [5.882, 6.106, 10.805], [9.528, 6.562, 10.691], [6.465, 2.39, 7.177], [7.505, 4.278, 9.7], [0.382, 6.673, 9.744], [7.729, 5.813, 14.227], [3.86, 8.196, 14.95], [8.561, 1.783, 18.837], [5.069, 1.512, 20.97], [8.561, 2.774, 22.549], [9.92, 9.474, 15.673], [1.552, 6.98, 18.796], [3.291, 4.322, 17.404], [6.807, 3.925, 22.978], [6.824, 5.828, 19.23], [6.751, 9.867, 17.354], [10.307, 5.359, 21.446], [3.297, 5.534, 19.291], [5.068, 6.762, 20.964], [10.314, 1.483, 22.923], [1.557, 1.517, 20.965], [5.063, 8.021, 22.546], [1.513, 5.438, 17.392], [4.926, 5.66, 17.394], [10.316, 9.174, 22.976], [8.564, 9.49, 21.162], [5.065, 9.488, 21.157], [6.846, 10.871, 19.272], [3.451, 4.59, 15.411], [5.061, 2.774, 22.549], [5.134, 0.581, 17.3], [4.855, 6.951, 18.928], [8.299, 8.52, 17.849], [6.894, 4.405, 17.633], [1.574, 2.942, 16.812], [1.558, 2.774, 22.548], [5.232, 3.226, 17.171], [1.558, 4.241, 21.156], [1.56, 8.025, 22.542], [3.262, 10.924, 19.334], [10.339, 8.051, 19.231], [10.293, 4.321, 17.645], [6.817, 1.484, 22.92], [5.06, 4.236, 21.154], [3.31, 6.732, 22.908], [10.313, 10.611, 21.449], [8.556, 6.767, 20.965], [3.309, 5.355, 21.444], [8.558, 4.24, 21.158], [1.552, 6.765, 20.962], [6.828, 2.966, 19.115], [3.242, 8.047, 18.973], [5.58, 8.254, 17.595], [10.206, 9.443, 17.674], [1.255, 8.221, 17.228], [3.311, 9.172, 22.974], [10.424, 2.845, 18.97], [5.067, 1.801, 18.81], [10.31, 5.517, 19.324], [6.811, 6.732, 22.922], [8.729, 5.635, 17.386], [6.811, 9.174, 22.979], [8.684, 0.466, 15.024], [6.816, 10.607, 21.452], [8.569, 1.516, 20.967], [1.645, 1.602, 18.904], [8.699, 6.901, 18.906], [6.809, 5.359, 21.448], [10.263, 1.7, 15.355], [10.308, 3.926, 22.976], [3.311, 1.482, 22.916], [8.562, 8.022, 22.55], [3.31, 3.923, 22.974], [9.045, 6.605, 14.538], [10.33, 10.828, 19.287], [1.563, 9.491, 21.152], [10.307, 6.733, 22.918], [3.314, 10.607, 21.449], [6.841, 10.187, 15.385], [8.673, 9.976, 13.293], [3.249, 2.859, 18.815], [5.559, 3.001, 14.501], [8.562, 0.524, 17.267], [2.301, 1.22, 14.687], [0.821, 10.296, 12.838], [10.254, 8.331, 13.823], [9.556, 10.525, 11.007], [8.528, 3.204, 17.309], [2.006, 4.71, 13.13], [4.496, 7.765, 12.333], [2.318, 8.012, 10.565], [6.278, 10.076, 12.759], [3.34, 9.487, 17.05], [4.864, 6.271, 15.295], [7.138, 0.177, 10.504]]}, "run_times": ["melt and quench of 2 cells with the learned potential PET-MAD, 64 runs (161 atoms): 1,931 to 5,747 s each on 4 vCPUs (AMD EPYC, Intel Xeon).", "r²SCAN relaxation in VASP, 128 runs (161 atoms): 1,063 to 5,224 s each on 16 vCPUs (AMD EPYC, Intel Xeon).", "HSE06 single point in VASP, 4 runs (161 atoms): 1,303 to 2,457 s each on 16 vCPUs (AMD EPYC, Intel Xeon)."]}